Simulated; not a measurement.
{"series": "Core levels after adsorption of the methylaluminium chlorides on Si(100)-(2×1), with one NH₂ and one H on each dimer, and every NH₂ on the same side of the row", "what_changes": "the number of Cl", "about": "These values are gathered from the members' own records, and the series may have further members that aren't given here. A pair of members is compared in the methods that have both. The methods disagree on it if two put it in opposite orders, each by more than any stated margin, and it's otherwise too close to tell if one is within that margin. Signs are counted likewise. A percentage is null where the mean size is within the margin. Agreement between methods doesn't show that they're right.", "quantities": [{"quantity": "Al 2p3/2 binding energy from the clean face's vacuum level, in eV", "methods_and_checks": ["Plane-wave PAW DFT in VASP 6.6.1, as the difference of total energies with and without a core hole, corrected on a surface for the hole's periodic images. Each functional takes the same structure, which r²SCAN+rVV10 in our DFT code relaxed, mostly from a learned potential's proposal. Each element's binding energies are tied to one measured line, so the functionals' agreement on their size shows little, and it's their changes between members that test them. The runs have a frozen core, and on our test molecules r²SCAN's 2p shifts of Al, Si, P and S were on average 6 to 7% larger than all-electron PySCF's, by up to 0.6 eV, and some metals' were off by as large a share or more. A small shift whose initial- and final-state parts nearly cancel can be off by a larger one. A member with unlike atoms of an element gives the sort that its note names. Unless the quantity names an element, that atom can be of another element from one member to the next, as the one that binds comes first. Outside metals each face has its own zero, its vacuum level, so a change of binding energy between faces includes that of their potentials, and spectra wouldn't show it as it stands. Members can differ in their site and coverage, and their own records have the known errors."], "members": [{"member": "AlMe3", "note": "2p3/2 of Al in AlMe3, bonded to 3 C, and to N of the surface; its sort is unchecked against measurements", "r²SCAN": 76.23, "HSE06": 76.16, "PBEsol": 76.14}, {"member": "AlMe2Cl", "note": "2p3/2 of Al in AlMe2Cl, bonded to 2 C and Cl, and to N of the surface; its sort is unchecked against measurements", "r²SCAN": 77.35, "HSE06": 77.29, "PBEsol": 77.22}, {"member": "AlCl3", "note": "2p3/2 of Al in AlCl3, bonded to 3 Cl, and to N of the surface; its sort is unchecked against measurements", "r²SCAN": 79.17, "HSE06": 79.13, "PBEsol": 78.9}], "agreement": {"margin": 0.1, "all methods": {"on_each_member's_sign": {"agree": 3, "disagree": 0}, "on_each_pair's_order": {"agree": 3, "disagree": 0}}, "HSE06 against r²SCAN": {"on_each_member's_sign": {"agree": 3, "disagree": 0}, "on_each_pair's_order": {"agree": 3, "disagree": 0}, "mean_difference": -0.0567, "mean_absolute_difference_as_percent_of_the_mean_size": 0.1, "mean_absolute_difference_in_changes_between_members_as_percent_of_their_mean_size": 1.0}, "PBEsol against r²SCAN": {"on_each_member's_sign": {"agree": 3, "disagree": 0}, "on_each_pair's_order": {"agree": 3, "disagree": 0}, "mean_difference": -0.163, "mean_absolute_difference_as_percent_of_the_mean_size": 0.2, "mean_absolute_difference_in_changes_between_members_as_percent_of_their_mean_size": 6.1}}}, {"quantity": "shift of the named atom's line from the free molecule's, in eV", "methods_and_checks": ["Plane-wave PAW DFT in VASP 6.6.1, as the difference of total energies with and without a core hole, corrected on a surface for the hole's periodic images. Each functional takes the same structure, which r²SCAN+rVV10 in our DFT code relaxed, mostly from a learned potential's proposal. Each element's binding energies are tied to one measured line, so the functionals' agreement on their size shows little, and it's their changes between members that test them. The runs have a frozen core, and on our test molecules r²SCAN's 2p shifts of Al, Si, P and S were on average 6 to 7% larger than all-electron PySCF's, by up to 0.6 eV, and some metals' were off by as large a share or more. A small shift whose initial- and final-state parts nearly cancel can be off by a larger one. A member with unlike atoms of an element gives the sort that its note names. Unless the quantity names an element, that atom can be of another element from one member to the next, as the one that binds comes first. Outside metals each face has its own zero, its vacuum level, so a change of binding energy between faces includes that of their potentials, and spectra wouldn't show it as it stands. Members can differ in their site and coverage, and their own records have the known errors."], "members": [{"member": "AlMe3", "note": "2p3/2 of Al in AlMe3, bonded to 3 C, and to N of the surface; counted from free AlMe3's Al bonded to 3 C; its sort is unchecked against measurements", "r²SCAN": -3.11, "HSE06": -3.14, "PBEsol": -3.18}, {"member": "AlMe2Cl", "note": "2p3/2 of Al in AlMe2Cl, bonded to 2 C and Cl, and to N of the surface; counted from free AlMe2Cl's Al bonded to 2 C and Cl; its sort is unchecked against measurements", "r²SCAN": -3.1, "HSE06": -3.14, "PBEsol": -3.15}, {"member": "AlCl3", "note": "2p3/2 of Al in AlCl3, bonded to 3 Cl, and to N of the surface; counted from free AlCl3's Al bonded to 3 Cl; its sort is unchecked against measurements", "r²SCAN": -3.47, "HSE06": -3.51, "PBEsol": -3.5}], "agreement": {"margin": 0.1, "all methods": {"on_each_member's_sign": {"agree": 3, "disagree": 0}, "on_each_pair's_order": {"agree": 2, "disagree": 0, "too_close_to_tell": 1}}, "HSE06 against r²SCAN": {"on_each_member's_sign": {"agree": 3, "disagree": 0}, "on_each_pair's_order": {"agree": 2, "disagree": 0, "too_close_to_tell": 1}, "mean_difference": -0.0367, "mean_absolute_difference_as_percent_of_the_mean_size": 1.1, "mean_absolute_difference_in_changes_between_members_as_percent_of_their_mean_size": 2.7}, "PBEsol against r²SCAN": {"on_each_member's_sign": {"agree": 3, "disagree": 0}, "on_each_pair's_order": {"agree": 2, "disagree": 0, "too_close_to_tell": 1}, "mean_difference": -0.05, "mean_absolute_difference_as_percent_of_the_mean_size": 1.5, "mean_absolute_difference_in_changes_between_members_as_percent_of_their_mean_size": 10.8}}}, {"quantity": "C 1s binding energy from the clean face's vacuum level, in eV", "methods_and_checks": ["Plane-wave PAW DFT in VASP 6.6.1, as the difference of total energies with and without a core hole, corrected on a surface for the hole's periodic images. Each functional takes the same structure, which r²SCAN+rVV10 in our DFT code relaxed, mostly from a learned potential's proposal. Each element's binding energies are tied to one measured line, so the functionals' agreement on their size shows little, and it's their changes between members that test them. The runs have a frozen core, and on our test molecules r²SCAN's 2p shifts of Al, Si, P and S were on average 6 to 7% larger than all-electron PySCF's, by up to 0.6 eV, and some metals' were off by as large a share or more. A small shift whose initial- and final-state parts nearly cancel can be off by a larger one. A member with unlike atoms of an element gives the sort that its note names. Unless the quantity names an element, that atom can be of another element from one member to the next, as the one that binds comes first. Outside metals each face has its own zero, its vacuum level, so a change of binding energy between faces includes that of their potentials, and spectra wouldn't show it as it stands. Members can differ in their site and coverage, and their own records have the known errors."], "members": [{"member": "AlMe3", "note": "1s of C in AlMe3, bonded to 3 H and Al; its sort is unchecked against measurements", "r²SCAN": 287.06, "HSE06": 287.1, "PBEsol": 287.12}, {"member": "AlMe2Cl", "note": "1s of C in AlMe2Cl, bonded to 3 H and Al; its sort is unchecked against measurements", "r²SCAN": 287.59, "HSE06": 287.63, "PBEsol": 287.67}], "agreement": {"margin": 0.1, "all methods": {"on_each_member's_sign": {"agree": 2, "disagree": 0}, "on_each_pair's_order": {"agree": 1, "disagree": 0}}, "HSE06 against r²SCAN": {"on_each_member's_sign": {"agree": 2, "disagree": 0}, "on_each_pair's_order": {"agree": 1, "disagree": 0}, "mean_difference": 0.04, "mean_absolute_difference_as_percent_of_the_mean_size": 0.0, "mean_absolute_difference_in_changes_between_members_as_percent_of_their_mean_size": 0.0}, "PBEsol against r²SCAN": {"on_each_member's_sign": {"agree": 2, "disagree": 0}, "on_each_pair's_order": {"agree": 1, "disagree": 0}, "mean_difference": 0.07, "mean_absolute_difference_as_percent_of_the_mean_size": 0.0, "mean_absolute_difference_in_changes_between_members_as_percent_of_their_mean_size": 3.8}}}, {"quantity": "Cl 2p3/2 binding energy from the clean face's vacuum level, in eV", "methods_and_checks": ["Plane-wave PAW DFT in VASP 6.6.1, as the difference of total energies with and without a core hole, corrected on a surface for the hole's periodic images. Each functional takes the same structure, which r²SCAN+rVV10 in our DFT code relaxed, mostly from a learned potential's proposal. Each element's binding energies are tied to one measured line, so the functionals' agreement on their size shows little, and it's their changes between members that test them. The runs have a frozen core, and on our test molecules r²SCAN's 2p shifts of Al, Si, P and S were on average 6 to 7% larger than all-electron PySCF's, by up to 0.6 eV, and some metals' were off by as large a share or more. A small shift whose initial- and final-state parts nearly cancel can be off by a larger one. A member with unlike atoms of an element gives the sort that its note names. Unless the quantity names an element, that atom can be of another element from one member to the next, as the one that binds comes first. Outside metals each face has its own zero, its vacuum level, so a change of binding energy between faces includes that of their potentials, and spectra wouldn't show it as it stands. Members can differ in their site and coverage, and their own records have the known errors."], "members": [{"member": "AlMe2Cl", "note": "2p3/2 of Cl in AlMe2Cl, bonded to Al; its sort is unchecked against measurements", "r²SCAN": 202.75, "HSE06": 202.72, "PBEsol": 202.76}, {"member": "AlCl3", "note": "2p3/2 of Cl in AlCl3, bonded to Al; its sort is unchecked against measurements", "r²SCAN": 203.38, "HSE06": 203.36, "PBEsol": 203.37}], "agreement": {"margin": 0.1, "all methods": {"on_each_member's_sign": {"agree": 2, "disagree": 0}, "on_each_pair's_order": {"agree": 1, "disagree": 0}}, "HSE06 against r²SCAN": {"on_each_member's_sign": {"agree": 2, "disagree": 0}, "on_each_pair's_order": {"agree": 1, "disagree": 0}, "mean_difference": -0.025, "mean_absolute_difference_as_percent_of_the_mean_size": 0.0, "mean_absolute_difference_in_changes_between_members_as_percent_of_their_mean_size": 1.6}, "PBEsol against r²SCAN": {"on_each_member's_sign": {"agree": 2, "disagree": 0}, "on_each_pair's_order": {"agree": 1, "disagree": 0}, "mean_difference": 0.0, "mean_absolute_difference_as_percent_of_the_mean_size": 0.0, "mean_absolute_difference_in_changes_between_members_as_percent_of_their_mean_size": 3.2}}}]}